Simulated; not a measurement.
{"step": "Si–H + H₂O → Si–OH + H₂", "site": "a dangling bond on Si, backed by two Si and one Ge (a model of the Pb1 centre)", "place": "1.0 Å into the Si₀.₇₅Ge₀.₂₅ from interface 1, strained Si₀.₇₅Ge₀.₂₅(001) under SiO₂", "stack": "SiO₂ on strained Si₀.₇₅Ge₀.₂₅(001)", "series": ["a molecule that takes the H off one passivated site (at H109, a dangling bond on Si, backed by two Si and one Ge (a model of the Pb1 centre)) in a stack of SiO₂ on strained Si₀.₇₅Ge₀.₂₅(001), by the molecule", "water at one passivated site (at H109, a dangling bond on Si, backed by two Si and one Ge (a model of the Pb1 centre)) in a stack of SiO₂ on strained Si₀.₇₅Ge₀.₂₅(001), by the passivant", "the step X–H + H₂O → X–OH + H₂ (X is the site's own atom), at the dangling bonds in a stack of SiO₂ on strained Si₀.₇₅Ge₀.₂₅(001)"], "model": "The clean cell has 208 atoms and is 10.9 × 10.9 Å in the plane. It repeats 18 Å of Si₀.₇₅Ge₀.₂₅ and 12 Å of amorphous SiO₂, with no vacuum. In the plane the Si₀.₇₅Ge₀.₂₅ has r²SCAN's lattice constant of Si (a = 5.444 Å). The alloy is ordered, but its atoms that bond to the film's anions are all Si, and so are those that bear H. Its band edges are those of a 16-atom cell of another order, which in r²SCAN lay within 0.06 eV (about 10% of the gap) of the mean of six random 64-atom ones. The film is one small, fully bonded network of about 2.2 g/cm³, which stands in for the glass. The channel's atoms with one, two and three bonds to O number 2, 5 and 2 at interface 1, and 2, 5 and 0 at interface 2. The cell has the bonds of a model of SiO₂ on Si(001). That is one of 48 networks that were annealed by switching bonds under a model of springs, with six H atoms on chosen sorts of site. The learned potential PET-MAD relaxed the lowest, and r²SCAN chose among eight for a low energy, a clean gap, a small field in the channel and a usual density. The cell was aged until 47 anneals and pushes with PET-MAD proposed nothing that r²SCAN put 0.01 eV lower. r²SCAN then relaxed its atoms and its period. A real interface has many local structures, and this is only one. The disorder of so small a cell leaves a built-in field of about 0.5 V/nm in the film, in HSE06, which shifts its levels with depth. The alloy's order has two planes of pure Si and two of half Ge in turn, which a trend with depth will follow. The three planes beside interface 2 have no Ge.", "method": "Plane-wave PAW DFT in our DFT code, with waves that fade out about a cutoff of 510 eV and end at 561, the one k-point (¼, ¼, ¼) and 0.01 eV of Gaussian smearing. A model of springs sketched routes for this step, with its possible partners and the sides from which they meet. A learned potential followed those, and proposed 2 routes. The meta-GGA r²SCAN took a single point at each one's top, and relaxed the ends of each, with all atoms free in a fixed lattice. It ran a climbing-image nudged elastic band of five inner images on 2 of them, and the one with about the lowest top is given, with a preference for the named bonds and for low ends. The screened hybrid HSE06 then relaxed that route's ends and band again. The values in the double range-separated hybrid HISS are single points on HSE06's structures. The values in r²SCAN+rVV10 and the GGA RPBE are single points on r²SCAN's structures. The periodic images of each stage's fitted dipole are removed by this study's own model of layered dielectrics. Every functional's start, top and end were solved with a search for lower electronic states. This is one step at one site of one model, and another mechanism can be lower. The energies have no vibrations, tunnelling or temperature.", "known_errors": "Against 10 measured activation energies of H₂'s reaction with dangling bonds and of the H's loss, with zero-point terms, HSE06 was 0.35 eV off on average (16% of their size). That missed our marks, but beat predicting no change between like cases. The others' mean misses were: HISS 0.36 eV (17%), r²SCAN 0.39 eV (18%). At the Si and Ge of a channel, its barriers counted from H₂ in the gas were on average 0.33 eV too low (21%), and its energies to free an H atom 0.48 eV too high (18%). Some of the measured barriers count from H₂ dissolved in the oxide, which could move that first error by 0.1 eV (6%) either way. Those are all in Si, SiGe, SiC or SiO₂, and no other material's, passivant's or step's energy was checked. In 162 cases drawn at random, a wider search from another seed found a top over 0.1 eV lower in r²SCAN for 11, by up to 1.05 eV (65% of its barrier). In 124 cases, VASP's r²SCAN barrier on the same structures differed by 0.01 eV on average (0.9%).", "notes": ["In r²SCAN another route's end, with the products placed otherwise, lies 0.62 eV under this one's, so the barrier from there is that much higher."], "conventions": "The reaction energy is the end's less the start's. Each is this route's own local minimum, with the reactants or the products side by side, and their lowest form can lie well under it. Atoms keep their numbers in the clean stack, but for added ones and the site's own H, which follow those, and z runs across the layers. Each near atom is given in one periodic image, so a bond may cross the cell's edge. An IAO charge is an atom's charge in our DFT code's intrinsic atomic orbitals.", "bonds_in_HSE06": {"broken": ["Si102–H209", "O210–H212"], "formed": ["Si102–O210", "H209–H212"]}, "barrier_eV": {"HSE06": 2.15, "HISS": 2.35, "r²SCAN": 2.07, "r²SCAN+rVV10": 2.05, "RPBE": 1.98}, "reverse_barrier_eV": {"HSE06": 1.49, "HISS": 1.68, "r²SCAN": 1.48, "r²SCAN+rVV10": 1.47, "RPBE": 1.32}, "reaction_energy_eV": {"HSE06": 0.65, "HISS": 0.67, "r²SCAN": 0.59, "r²SCAN+rVV10": 0.59, "RPBE": 0.65}, "eV over the neutral passivated site alone and H₂O in the gas": {"start": {"HSE06": 0.02, "HISS": -0.08, "r²SCAN": -0.21, "r²SCAN+rVV10": -0.41, "RPBE": 0.49}, "top": {"HSE06": 2.16, "HISS": 2.27, "r²SCAN": 1.86, "r²SCAN+rVV10": 1.64, "RPBE": 2.46}, "end": {"HSE06": 0.67, "HISS": 0.59, "r²SCAN": 0.38, "r²SCAN+rVV10": 0.18, "RPBE": 1.14}}, "agreement_of_the_functionals": {"spread_of_the_barrier": "0.37 eV, or 17% of HSE06's barrier", "all_give_the_reaction_energy_one_sign": true}, "paths": {"HSE06": {"distance_along_it_angstrom": [0.0, 1.47, 3.32, 4.68, 6.11, 6.61, 7.7], "uncorrected_energy_eV": [0.0, 0.13, 0.95, 2.15, 0.8, 0.79, 0.65], "lengths_angstrom": {"Si102–H209": [1.46, 1.47, 1.48, 1.71, 2.67, 2.89, 2.89], "Si102–O210": [2.9, 2.83, 2.43, 1.85, 1.66, 1.66, 1.65], "H209–H212": [2.79, 2.01, 1.9, 1.05, 0.74, 0.74, 0.74], "O210–H212": [0.96, 0.96, 0.96, 1.18, 1.99, 2.03, 2.05]}}, "r²SCAN": {"distance_along_it_angstrom": [0.0, 1.17, 2.3, 3.6, 4.66, 5.92, 7.21], "uncorrected_energy_eV": [0.0, 0.09, 0.4, 1.15, 2.07, 0.8, 0.59], "lengths_angstrom": {"Si102–H209": [1.47, 1.47, 1.47, 1.49, 1.7, 2.6, 2.92], "Si102–O210": [2.9, 2.84, 2.72, 2.35, 1.87, 1.67, 1.65], "H209–H212": [2.75, 2.12, 1.95, 1.83, 1.05, 0.74, 0.73], "O210–H212": [0.96, 0.96, 0.96, 0.96, 1.18, 1.96, 2.06]}}}, "hydrogen's_vibrations_in_r²SCAN": {"moving_atoms_with_all_others_held": ["H209", "H212"], "harmonic_modes_per_cm": {"start": [476, 607, 709, 1100, 2308, 3692], "top": ["1258i", 678, 1035, 1246, 1817, 1835], "end": [289, 438, 557, 654, 736, 4492]}, "zero_point_energy_to_add_eV": {"barrier": {"H": -0.141, "D": -0.1}, "reverse_barrier": {"H": -0.034, "D": -0.024}, "reaction_energy": {"H": -0.107, "D": -0.076}}}, "rates": {"about": "Estimates as (kT/h) exp(−barrier/kT), with any zero-point term above, and with no entropy or tunnelling. They are for atoms that already lie as at that end, so the supply of a reactant isn't in them. A barrier under 0.15 eV has none, nor has a path with no top between its ends, or an end that is held or that lies over a dip. The isotope ratio is from the harmonic partition functions of the modes above. An error of 0.1 eV is a factor of 18 at 125 °C, and of 6 at 400 °C.", "forward at 125 °C": {"log10_per_second": {"HSE06": -12.5, "HISS": -15.0, "r²SCAN": -11.5, "r²SCAN+rVV10": -11.2, "RPBE": -10.4}, "spread_in_decades": 4.6, "rate_over_that_with_D_for_every_moving_H": 4.1}, "forward at 400 °C": {"log10_per_second": {"HSE06": -1.9, "HISS": -3.4, "r²SCAN": -1.3, "r²SCAN+rVV10": -1.1, "RPBE": -0.6}, "spread_in_decades": 2.8, "rate_over_that_with_D_for_every_moving_H": 2.6}, "reverse at 125 °C": {"log10_per_second": {"HSE06": -5.5, "HISS": -7.9, "r²SCAN": -5.4, "r²SCAN+rVV10": -5.3, "RPBE": -3.4}, "spread_in_decades": 4.5, "rate_over_that_with_D_for_every_moving_H": 2.2}, "reverse at 400 °C": {"log10_per_second": {"HSE06": 2.2, "HISS": 0.8, "r²SCAN": 2.3, "r²SCAN+rVV10": 2.4, "RPBE": 3.5}, "spread_in_decades": 2.7, "rate_over_that_with_D_for_every_moving_H": 2.1}}, "electrons_in_HSE06": {"gap of Si₀.₇₅Ge₀.₂₅, eV": 0.91, "start": {"iao_charges": {"H209": -0.07, "O210": -0.77, "H211": 0.4, "H212": 0.4, "Si102": 0.07}}, "top": {"iao_charges": {"H209": -0.2, "O210": -0.73, "H211": 0.42, "H212": 0.31, "Si102": 0.37}}, "end": {"iao_charges": {"H209": -0.01, "O210": -0.83, "H211": 0.38, "H212": 0.01, "Si102": 0.5}}}, "ends_in_HSE06": {"start": [{"atom": "H209", "bonds_angstrom": {"Si102": 1.464}}, {"atom": "O210", "bonds_angstrom": {"H212": 0.96, "H211": 0.961}, "bond_angles_degrees": [105.9]}, {"atom": "H211", "bonds_angstrom": {"O210": 0.961}}, {"atom": "H212", "bonds_angstrom": {"O210": 0.96}}, {"atom": "Si102", "bonds_angstrom": {"H209": 1.464, "Si97": 2.33, "Si94": 2.331, "Ge91": 2.364}, "bond_angles_degrees": [104.3, 108.1, 108.3, 110.4, 111.4, 114.3]}], "end": [{"atom": "H209", "bonds_angstrom": {"H212": 0.737}}, {"atom": "O210", "bonds_angstrom": {"H211": 0.966, "Si102": 1.647}, "bond_angles_degrees": [120.0]}, {"atom": "H211", "bonds_angstrom": {"O210": 0.966}}, {"atom": "H212", "bonds_angstrom": {"H209": 0.737}}, {"atom": "Si102", "bonds_angstrom": {"O210": 1.647, "Si97": 2.337, "Ge91": 2.368, "Si94": 2.38}, "bond_angles_degrees": [88.8, 106.2, 106.4, 110.3, 115.2, 129.5]}]}, "near_atoms_in_HSE06_angstrom": {"start": {"H212": [1.89, 1.39, 0.92], "H209": [-0.26, 0.71, -0.72], "O210": [2.2, 1.02, 0.09], "Si102": [0.33, 0.33, -2.01], "H211": [3.13, 1.26, 0.03], "O152": [-2.22, 1.19, 0.22], "O197": [1.54, -1.94, -0.06], "O173": [-0.41, -2.21, 1.78], "O177": [1.76, -0.82, 2.28], "Si138": [1.19, -2.09, 1.49], "Si97": [1.98, -1.22, -1.44], "O171": [-2.93, -1.26, -0.56], "Si125": [-1.72, 2.73, 0.42], "O191": [-0.14, 3.11, 0.2], "Si123": [-3.44, 0.11, 0.12], "Si94": [-1.33, -0.65, -3.31], "Si101": [-2.42, -2.12, -1.85], "O144": [-1.36, -3.27, -1.34], "Ge91": [1.36, 2.11, -3.18], "O108": [3.52, -0.67, -1.56], "Si124": [2.96, -0.07, 3.03], "O166": [2.73, 1.55, 2.86], "O107": [2.18, -2.41, -2.53], "O190": [2.26, 3.96, -0.6], "Si131": [0.9, 4.37, 0.16], "Si99": [2.97, 3.28, -1.89], "O203": [-4.73, 0.69, -0.65], "O208": [4.2, 2.32, -1.36], "O157": [4.39, -0.4, 2.34], "Si81": [2.72, 0.76, -4.58], "Si98": [5.38, 1.31, -1.94]}, "top, those over 0.1 Å from the start": {"H212": [0.0, 0.0, 0.0], "H209": [-0.49, -0.69, -0.62], "O210": [0.65, 0.96, -0.17], "Si102": [0.38, 0.16, -1.82], "H211": [1.52, 1.08, 0.23], "O152": [-2.14, 1.2, 0.12], "O197": [1.68, -2.17, -0.12], "O173": [-0.26, -2.13, 1.79], "O177": [1.93, -0.68, 1.95], "Si138": [1.33, -2.08, 1.45], "Si97": [2.07, -1.42, -1.5], "O191": [-0.23, 3.36, 0.25], "Ge91": [1.31, 2.03, -3.08], "Si124": [3.04, 0.05, 2.87], "O166": [2.83, 1.67, 2.68], "O107": [2.31, -2.54, -2.64], "Si131": [0.92, 4.49, 0.19], "O157": [4.5, -0.32, 2.31]}, "end, those over 0.1 Å from the start": {"H212": [-0.78, -0.69, -0.04], "H209": [-0.87, -1.42, -0.11], "O210": [0.61, 0.76, -0.39], "Si102": [0.52, 0.3, -1.97], "H211": [0.5, 1.69, -0.15], "O152": [-2.22, 1.18, 0.08], "O197": [1.59, -2.11, -0.13], "O173": [-0.28, -2.22, 1.86], "O177": [1.91, -0.78, 2.05], "Si138": [1.29, -2.12, 1.45], "Si97": [2.06, -1.4, -1.51], "O171": [-3.19, -1.26, -0.66], "Si94": [-1.33, -0.56, -3.19], "Si124": [3.02, 0.0, 2.91], "O166": [2.8, 1.61, 2.75], "O107": [2.31, -2.57, -2.59], "O190": [2.16, 3.95, -0.63], "O203": [-4.8, 0.81, -0.54], "O157": [4.49, -0.35, 2.32]}}, "other_routes_in_r²SCAN": ["Its top lies 0.02 eV over the given one's."], "run_times": ["r²SCAN relaxation in our DFT code (208 atoms): 37 s on 16 vCPUs (AMD EPYC).", "r²SCAN single point with a search for lower states in our DFT code, 4 runs (208 to 211 atoms): 97 to 367 s each on 16 vCPUs (AMD EPYC, Intel Xeon).", "sketches of the reaction's routes from a model of springs: 5 s on 2 vCPUs (AMD EPYC).", "searches for saddles and their ends with a learned potential, and not DFT (211 atoms): 112 s on one shared H100.", "r²SCAN single point in our DFT code, 2 runs (211 atoms): 29 to 74 s each on 16 vCPUs (AMD EPYC, Intel Xeon).", "r²SCAN relaxation of a reaction's end in our DFT code, 4 runs (211 atoms): 82 to 175 s each on 16 vCPUs (AMD EPYC, Intel Xeon).", "r²SCAN elastic band in our DFT code, 2 runs (211 atoms): 871 to 1,299 s each on 16 vCPUs (Intel Xeon).", "HSE06 relaxation in our DFT code (208 atoms): 221 s on 16 vCPUs (AMD EPYC).", "HSE06 single point with a search for lower states in our DFT code (208 atoms): 34 s on one H100.", "HSE06 relaxation of a reaction's end in our DFT code, 2 runs (211 atoms): 337 to 401 s each on 16 vCPUs (AMD EPYC 9755).", "HSE06 elastic band in our DFT code (211 atoms): 3,130 s on 32 vCPUs (AMD EPYC).", "HSE06 single point with a search for lower states in our DFT code, 3 runs (211 atoms): 370 to 489 s each on 32 vCPUs (AMD EPYC).", "HISS single point with a search for lower states in our DFT code, 3 runs (211 atoms): 716 to 982 s each on 32 vCPUs (AMD EPYC, AMD EPYC 9755).", "HISS single point with a search for lower states in our DFT code (208 atoms): 58 s on one H200.", "RPBE single point with a search for lower states in our DFT code, 4 runs (208 to 211 atoms): 51 to 235 s each on 16 vCPUs (AMD EPYC, Intel Xeon).", "r²SCAN+rVV10 single point with a search for lower states in our DFT code, 4 runs (208 to 211 atoms): 75 to 160 s each on 16 vCPUs (AMD EPYC, Intel Xeon).", "r²SCAN displacements of hydrogen in our DFT code, 3 runs (211 atoms): 327 to 658 s each on 16 vCPUs (Intel Xeon)."]}